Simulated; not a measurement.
{"formula": "Pt2IrTe6", "space_group": "P-31m", "property": "relaxed structure and formation energy", "method": {"name": "r²SCAN+rVV10", "program": "our DFT code", "known_error": "On layered crystals in our tests, it missed measured formation enthalpies by 0.08 eV per atom and volumes by 1.9% on average. Its competing phases and elements may have used any of our builds. Put on one zero, their energies agreed within 0.13 meV per atom in nine of ten, but about one magnetic run in fifty ended in another state."}, "notes": ["A learned potential took the relaxation's first steps, and DFT finished it. No distortion of lower symmetry was looked for, except any that an order of spins or orbitals brings, so the crystal may be unstable against one.", "The values with spin–orbit coupling rest on a further run, with no atom moved. All the others leave it out. In our tests on six compounds, our DFT code and VASP differed by 0.01 eV per atom on average in the coupling's effect on the formation energy.", "The hull is built from a list of measured and predicted phases of these elements, in the same method. Most of those were relaxed by a learned potential and then loosely by DFT, which in a few left the potential's cell as it was.", "In our tests the cohesive energies of 22 transition metals missed by 0.4 eV per atom on average, and a compound carries its elements' errors in proportion.", "The states at the Fermi level are averaged over about 0.1 eV.", "The formation energy is relative to fcc Pt, fcc Ir and trigonal Te.", "Our list of phases has no other structure of this formula, so none was compared."], "values": {"formation_energy_eV_per_atom": -0.42, "energy_above_hull_meV_per_atom": 0, "cohesive_energy_eV_per_atom": 4.29, "band_gap_eV": 0.0, "states_at_fermi_level_per_eV_per_atom": 0.18, "unenhanced_sommerfeld_coefficient_mJ_per_K2_per_mol_of_atoms": 0.41, "density_g_per_cm3": 10.07, "volume_Å3_per_atom": 24.69, "magnetic_order": "none", "formation_energy_with_spin_orbit_eV_per_atom": -0.398, "band_gap_with_spin_orbit_eV": 0.0, "states_at_fermi_level_with_spin_orbit_per_eV_per_atom": 0.19, "dimensions_of_bonding": 2, "is_polar": false, "nearest_neighbours_Å": {"Ir–Te": 2.65, "Pt–Te": 2.7}, "neighbours": {"Pt": "6 Te at 2.70 Å [PtTe₆ octahedron, angles 82 to 97°]", "Ir": "6 Te at 2.65 Å [IrTe₆ octahedron, angles 84 to 96°]", "Te": "1 Ir at 2.65 Å and 2 Pt at 2.70 Å"}, "lowest_mixture_of_other_formulas": [{"formula": "Pt3IrTe8", "space_group": "C2/m", "share_of_atoms": 0.667, "formation_energy_eV_per_atom": -0.424, "structure_is_by_analogy": true}, {"formula": "PtIrTe4", "space_group": "P2/m", "share_of_atoms": 0.333, "formation_energy_eV_per_atom": -0.4, "structure_is_from": "Alexandria"}], "energy_above_that_mixture_meV_per_atom": -4}, "structure": {"cell": {"a": 6.959, "c": 5.299}, "sites": [["Pt", "2c", "1/3", "2/3", 0], ["Ir", "1a", 0, 0, 0], ["Te", "6k", 0.3285, 0, 0.2544]], "relaxed_in": "r²SCAN+rVV10", "before_relaxation": {"source": "a guess, made by putting other elements into another crystal's structure, and relaxing or resizing it with learned potentials", "space_group": "P-31m", "cell": {"a": 6.996, "c": 5.54}, "sites": [["Pt", "2c", "1/3", "2/3", 0], ["Ir", "1a", 0, 0, 0], ["Te", "6k", 0.3289, 0, 0.2433]]}}, "notes_on_the_results": {"notes": ["Through its 6 Te, Pt shares edges with 3 Pt and 3 Ir. Through its 6 Te, Ir shares edges with 6 Pt.", "The strongest bonds, judged by their lengths, form layers, and the shortest contact between those is Te–Te at 3.46 Å.", "The relaxed crystal is itself among the listed phases, one built by analogy with a form of PdPt₂Te₆.", "No lower state came from starting with parallel spins."]}, "run_times": {"relaxation_and_ground_state": ["The learned potential PET-MAD, first guess at the structure, which DFT may not use (9 atoms): 11 s on 4 vCPUs (Intel Xeon).", "Our DFT code, r²SCAN+rVV10 single point, 4 runs (9 atoms): from 10 s (175 k-points, light settings) to 14 s (175 k-points, spin-polarised, light settings) on 4 vCPUs (AMD EPYC), summing to 48 s.", "Our DFT code, r²SCAN+rVV10 relaxation, 2 runs (9 atoms): 12 s (490 k-points, 3 steps) and 17 s (162 k-points, 7 steps) on 16 vCPUs (AMD EPYC).", "Our DFT code, r²SCAN+rVV10 single point with band energies (9 atoms, 288 k-points, bands at 157 k-points): 14 s on 16 vCPUs (AMD EPYC).", "Our DFT code, r²SCAN+rVV10 single point with density of states (9 atoms, 96 k-points, 768-point k-mesh for the density of states): 9 s on 16 vCPUs (AMD EPYC).", "Our DFT code, r²SCAN+rVV10+SOC single point with density of states (9 atoms, 96 k-points, 768-point k-mesh for the density of states): 23 s on 16 vCPUs (AMD EPYC).", "Together these used 24 vCPU-minutes."]}}